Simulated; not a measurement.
{"formula": "NaSc(SeO3)2", "space_group": "Pnma", "property": "an insulator's optical gap, which is its quasiparticle gap less the exciton's binding", "method": {"name": "G₀W₀ with the Bethe–Salpeter equation, starting from the crystal as relaxed in r²SCAN", "program": "dft", "as_run": ["Optical gap by G₀W₀ and the Bethe–Salpeter equation, in the DFT code, from r²SCAN's states on its structure from r²SCAN. Spin–orbit coupling, phonons and the ions' screening are left out."], "by_quantity": ["optical gap: G₀W₀ and the Bethe–Salpeter equation, for the lowest exciton, which may be dark or indirect"], "in_general": "The lowest singlet exciton's binding energy is taken off G₀W₀'s gap from r²SCAN, which copper can make 1 eV too low. Spin–orbit coupling, phonons and the ions' screening are left out. The result missed 45 measured optical gaps above 3 eV by 0.4 eV on average, against HSE06's 0.8. It was 0.3 eV too high in d⁰ and f⁰ oxides under 5 eV, probably partly because our basis is incomplete, and averaged 0.3 too low above 5 eV. The DFT code calculates the quasiparticle levels and solves the equation. Our own scripts extrapolate both in k-points and basis, subtract the binding from the gap, and use the Wannier–Mott formula for an exciton that is too wide.", "caveats": ["No parameter was fitted to measurement, but r²SCAN is G₀W₀'s usual start here because it came nearest to measured gaps in tests, which may have included this crystal."]}, "notes": ["Optical gap by G₀W₀ and the Bethe–Salpeter equation, in the DFT code, from r²SCAN's states on its structure from r²SCAN. Spin–orbit coupling, phonons and the ions' screening are left out."], "structure": {"cell": {"a": 12.793, "b": 5.497, "c": 8.149}, "sites": [["Na", "4c", 0.1073, 0.25, 0.0129], ["Sc", "4c", 0.4008, 0.25, 0.2008], ["Se", "4c", 0.2081, 0.25, 0.4952], ["Se", "4c", 0.4293, 0.25, 0.7826], ["O", "4c", 0.336, 0.25, 0.4383], ["O", "4c", 0.476, 0.25, 0.9766], ["O", "8d", 0.0037, 0.5131, 0.1974], ["O", "8d", 0.2102, 0.0079, 0.625]], "relaxed_in": "r²SCAN", "starting_structure": "a measured one from the Crystallography Open Database"}, "values": {"optical_gap_by_G₀W₀_and_the_Bethe–Salpeter_equation_in_eV": 5.52, "energy_of_the_lowest_direct_exciton_by_G₀W₀_and_the_Bethe–Salpeter_equation_in_eV": 5.54, "excess_of_the_least_direct_gap_over_the_band_gap_by_G₀W₀_before_the_exciton_in_eV": 0.02, "binding_energy_of_the_exciton_that_the_optical_gap_counts_in_eV": 1.11, "band_gap_by_G₀W₀_before_the_exciton_in_eV": 6.63, "is_found_to_have_a_dark_or_weak_lowest_exciton_with_no_bright_line_within_0.4_eV_(counted_as_no_if_its_brightness_isn't_calculated)": false}, "notes_on_the_results": {"notes": ["Band gap by G₀W₀: 6.63 eV, indirect, from Γ to a point near k = (0.33, 0.08, 0.17). At their nearest, the two edges' k-points lie 0.23 Å⁻¹ apart. The least direct gap is 6.65 eV, at Γ. Other k-points, in another valley or along a flat band, lie so near an edge in energy that whether the gap is direct is too close to tell. Taken at face value, the conduction band is 0.03 eV higher at the zone-boundary point k = (0, 0, 0.5) than at a point near k = (0.33, 0.08, 0.17). In r²SCAN the conduction-band bottom is at the zone-boundary point k = (0, 0, 0.5), where G₀W₀'s band is too near its own bottom to tell which is lower. Here k is in the reciprocal axes of the conventional cell.", "On r²SCAN's bands, all moved by one shift, the equation binds the lowest singlet exciton by 1.17 eV below the least direct gap, with an electronic permittivity of 3.05 in the random-phase approximation, after numerical corrections to the 0.99 and 0.99 eV that meshes of 8 and 32 k-points give. On G₀W₀'s own levels, by a run on a coarse mesh, that becomes 1.11 eV.", "The lowest singlet is dark, with an oscillator strength under 0.0001 per nm³. It sets the optical gap all the same, since it can still absorb a little, by itself or with a phonon. The first bright line lies about 110 meV above it.", "Optical gap: 5.52 eV, with a numerical error of about 0.13 eV. The binding energy is taken off the band gap, which lies a little under the least direct one."], "on_the_method": {"uncertainty_of_the_calculation": {"optical gap": "0.13 eV"}}}, "run_times": {"this_calculation": ["G₀W₀@r²SCAN quasiparticle energies with their ground state, 4 runs (40 atoms): from 22 s (4 k-points, 1,477 bands, 100 eV screening cutoff) to 70 s (2 k-points, 2,934 bands, 165 eV screening cutoff) on 16 vCPUs (AMD EPYC), summing to 2.7 min.", "G₀W₀@r²SCAN quasiparticle energies with their ground state (40 atoms, 2 k-points, 1,477 bands, 100 eV screening cutoff): 54 s on 4 vCPUs (AMD EPYC).", "G₀W₀@r²SCAN quasiparticle energies with their ground state (40 atoms, 2 k-points, 5,631 bands, 260 eV screening cutoff): 1.9 min on 60 vCPUs (AMD EPYC).", "r²SCAN single point with band energies (40 atoms, 24 k-points, bands at 1 k-point): 14 s on 4 vCPUs (AMD EPYC).", "r²SCAN single point with band energies, 2 runs (40 atoms, 105 k-points): 14 s (bands at 10 k-points) and 32 s (bands at 53 k-points) on 16 vCPUs (AMD EPYC).", "r²SCAN DFPT permittivity and Born charges with their ground state (40 atoms, 24 k-points): 5.8 min on 16 vCPUs (AMD EPYC).", "BSE@r²SCAN singlet and triplet excitons with their ground state and RPA screening, 3 runs (40 atoms, 48 valence and 12 conduction bands, 460 empty bands in the screening, 50 eV screening cutoff): from 75 s (8 k-points) to 8.8 min (32 k-points) on 16 vCPUs (AMD EPYC), summing to 11 min.", "BSE@r²SCAN singlet and triplet excitons with their ground state and RPA screening (40 atoms, 8 k-points, 72 valence and 47 conduction bands, 1,502 empty bands in the screening, 110 eV screening cutoff): 5.1 min on 32 vCPUs (AMD EPYC).", "BSE@G₀W₀@r²SCAN singlet exciton with its quasiparticle energies and ground state (40 atoms, 8 k-points, 48 valence and 12 conduction bands, 1,301 empty bands in the screening, 100 eV screening cutoff): 13 min on 16 vCPUs (AMD EPYC).", "Together these used 14 vCPU-hours."]}}